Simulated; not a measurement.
{"formula": "Nb12IrGa3", "space_group": "Pmmm", "property": "plasma frequency and Fermi velocity", "method": {"name": "r²SCAN", "program": "The DFT code and BoltzTraP2 26.3.1", "known_error": "In our tests on 28 metals, its plasma frequencies missed the measured ones by 13% in the median and were mostly too high, most of all in the magnets Fe and FeSn, at 1.7 and 2.6 times the measured."}, "notes": ["BoltzTraP2 interpolated the bands from 2347 irreducible k-points. The sums over the Fermi surface are at 300 K, without spin–orbit coupling. The plasma frequency is Drude's, unscreened. All electrons are taken to have one mean free path λ, which isn't calculated. Correlations that make electrons heavier are left out."], "structure": {"cell": {"a": 5.154, "b": 5.143, "c": 10.349}, "sites": [["Nb", "2m", 0, 0.254, 0], ["Nb", "2n", 0, 0.2475, 0.5], ["Nb", "2s", 0.5, 0, 0.1189], ["Nb", "2s", 0.5, 0, 0.3705], ["Nb", "4x", 0.2537, 0.5, 0.248], ["Ir", "1f", 0.5, 0.5, 0], ["Ga", "1h", 0.5, 0.5, 0.5], ["Ga", "2q", 0, 0, 0.2522]], "relaxed_in": "r²SCAN", "starting_structure": "a calculated one from the Alexandria database"}, "values": {"plasma_frequency_eV": 2.93, "rms_fermi_velocity_1e5_m_per_s": 2.42, "resistivity_times_mean_free_path_1e-16_ohm_m2": 15.1, "lowest_plasma_frequency_eV": 2.63, "highest_plasma_frequency_eV": 3.29, "resistivity_times_mean_free_path_along_best_axis_1e-16_ohm_m2": 13.0, "resistivity_times_mean_free_path_along_worst_axis_1e-16_ohm_m2": 17.1}, "ground_state": {"method": "r²SCAN", "program": "dft", "energy_above_hull_meV_per_atom": 17, "magnetic_order": "none"}, "notes_on_the_results": {"notes": ["The plasma frequency is 3.29 eV along b, 2.84 along a and 2.63 along c, with a root mean square of 2.93. On their own k-mesh, these sums have 0.96 states per eV and atom at the Fermi level.", "The resistivity times λ is 13.0 × 10⁻¹⁶ Ω m² along b, 15.7 along a and 17.1 along c, with a harmonic mean of 15.1."]}, "run_times": {"this_property": ["r²SCAN single point with band energies, 11 runs (16 atoms, 180 k-points): from 13 s (bands at 64 k-points) to 59 s (bands at 320 k-points) on 16 vCPUs, summing to 6.9 min.", "BoltzTraP2, band interpolation and Boltzmann transport, 5 runs (16 atoms, 11 bands): from 4 s (64 irreducible k-points) to 32 s (2,347 irreducible k-points) on 4 vCPUs (AMD EPYC), summing to 52 s.", "Together these used 1.9 vCPU-hours."]}}